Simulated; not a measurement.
{"material": "amorphous Nb₅₂Ge₂₄Ti₂₄ oxide", "family": "optical oxide films and glasses", "design": {"base": "Nb", "second": "Ti", "second_percent": 24, "third": "Ge", "third_percent": 24, "fourth": null, "fourth_percent": 0}, "nominal_atomic_percent": {"Ge": 7.36, "Nb": 15.95, "O": 69.33, "Ti": 7.36}, "method": "One cell of this glass, which learned potentials quenched from the melt and DFT then relaxed. One cell's values scatter about the glass's. Springs kept the hot anions from pairing. So fast a quench leaves more disorder than a real glass has, and the composition may really crystallise or unmix. VASP then calculated the cells in r²SCAN+rVV10 at one k-point, without spin. A cell counts as relaxed if no force is over 0.15 eV/Å. A learned potential proposes how the ions follow a strain or a field, and directions in which it slides are pinned. That can leave one cell's modulus a fifth too high. The moduli are Voigt's averages, an upper bound. Neighbours are counted within 1.32 times the cation's usual distance to its three nearest anions, and their means are over the cations. The mean bond length averages each kind of bond's median. The formation energy is from the elements' crystals and molecules, whose runs had their own cutoff and k-meshes, with no correction. The electrons' responses are plain r²SCAN's. The spectrum is of independent electrons on a finer mesh, with the empty bands raised by HSE06's shift. Tauc's line is fitted where α is 30,000 to 200,000 per cm, and no gap is given where it ends well below the cells' lowest transitions. The index is at 633 nm, from ε∞ in a finite field, with that spectrum's dispersion.", "check_against_measurements": {"summary": "Against measurements on dense films and bulk glasses of oxides and oxynitrides, this method's mean error, and its root-mean-square error in a change, were: density 1% low and 5% (45 cases); Young's modulus 18% low and 21% (29 cases); index 1% high and 3% (34 cases); dielectric constant κ 3% low and 37% (76 cases); Tauc gap 13% low and 23% (31 cases, and 1 with no value). Over amorphous materials of all sorts, they were 1% high and 2% for 50 bond lengths, and 1% high and 13% for 53 coordination numbers. No formation energy or thermal conductivity was compared.", "properties": {"density": {"bar": "met", "least_change_taken_as_resolved": "12%"}, "Young's modulus": {"bar": "missed, with an error in a change of 21% (23% among films), against a bar of 11% and 64% for predicting no change", "least_change_taken_as_resolved": "26%"}, "refractive index": {"bar": "missed, with an error in a change of 4.1% among films, against a bar of 3.5% and 19% for predicting no change", "least_change_taken_as_resolved": "7%"}, "dielectric constant κ": {"bar": "missed, with an error in a change of 37% (45% among films), against a bar of 15% and 90% for predicting no change", "least_change_taken_as_resolved": "57%"}, "Tauc gap": {"bar": "missed, with an error in a change of 23%, against a bar of 9% and 39% for predicting no change", "least_change_taken_as_resolved": "26%"}, "mean bond length": {"bar": "missed, with an error in a change of 2.7% among films, against a bar of 2% and 22% for predicting no change", "least_change_taken_as_resolved": "4%"}, "mean coordination number": {"bar": "missed, with an error in a change of 13% (15% among films), against a bar of 10% and 69% for predicting no change", "least_change_taken_as_resolved": "17%"}}}, "atoms_in_the_cell": {"Ge": 7, "Nb": 16, "O": 68, "Ti": 7}, "density_g_per_cm3": 4.152, "youngs_modulus_gpa": 72.784, "mean_coordination": 5.333, "mean_bond_length_angstrom": 1.91, "formation_energy_ev_per_atom": -2.679, "bulk_modulus_gpa": 56.122, "shear_modulus_gpa": 28.346, "failures": [], "structure_from_the_learned_potential": {"cubic_cell_side_angstrom": 11.101, "positions_angstrom": {"Ge": [[5.7, 4.852, 4.939], [7.46, 5.558, 11.036], [10.412, 2.359, 4.266], [2.304, 0.002, 3.275], [4.963, 0.315, 8.744], [8.378, 8.159, 1.777], [5.501, 7.147, 6.973]], "Nb": [[1.405, 0.667, 6.297], [9.864, 3.671, 9.507], [6.12, 8.158, 10.216], [10.186, 5.054, 6.025], [5.985, 10.687, 0.789], [1.841, 2.549, 9.282], [1.259, 6.261, 8.825], [7.982, 7.956, 5.239], [6.499, 3.007, 2.074], [0.177, 8.696, 7.004], [0.026, 6.607, 1.27], [2.471, 5.906, 5.48], [4.369, 4.939, 9.211], [6.889, 1.965, 6.429], [7.947, 11.092, 3.718], [2.511, 10.677, 10.909]], "O": [[7.83, 9.91, 5.104], [9.9, 8.651, 0.567], [3.035, 6.0, 9.855], [9.549, 0.852, 4.199], [1.896, 9.826, 6.569], [11.027, 6.494, 7.387], [4.943, 3.696, 10.598], [0.341, 2.085, 5.657], [7.849, 8.166, 9.36], [2.572, 0.827, 4.794], [0.678, 7.947, 2.488], [5.339, 5.519, 7.668], [3.972, 4.738, 5.147], [6.184, 1.476, 0.525], [10.708, 3.055, 11.097], [5.001, 8.014, 8.64], [9.368, 6.59, 1.959], [0.883, 4.95, 5.219], [8.9, 5.25, 10.11], [2.278, 1.415, 7.668], [3.802, 1.21, 9.755], [10.864, 10.858, 7.117], [5.99, 10.424, 9.76], [4.606, 2.684, 2.081], [9.109, 10.903, 9.433], [6.166, 6.484, 5.326], [3.213, 9.617, 3.337], [0.179, 2.634, 2.803], [0.764, 5.138, 1.75], [6.58, 3.746, 6.002], [7.694, 1.862, 2.791], [8.62, 1.462, 6.794], [6.435, 10.611, 2.591], [0.87, 4.294, 9.087], [9.816, 8.554, 5.877], [8.655, 2.388, 9.257], [3.329, 3.524, 8.556], [2.52, 5.68, 7.318], [10.635, 0.491, 1.283], [1.314, 7.668, 5.454], [1.308, 9.635, 0.714], [5.072, 8.829, 0.469], [5.865, 1.594, 7.94], [6.273, 4.353, 3.383], [7.243, 7.119, 0.732], [2.14, 0.99, 1.848], [0.709, 10.29, 3.512], [11.061, 2.115, 8.563], [3.068, 9.72, 9.475], [6.532, 1.009, 4.954], [2.943, 6.815, 3.75], [10.451, 8.76, 8.694], [7.403, 4.116, 0.873], [7.539, 9.474, 0.445], [1.781, 8.012, 8.23], [4.393, 10.502, 7.376], [6.003, 6.054, 10.124], [9.513, 3.756, 4.755], [3.934, 7.749, 6.364], [0.398, 6.668, 10.439], [4.105, 0.059, 0.836], [9.067, 9.734, 2.636], [9.659, 4.24, 7.555], [6.921, 8.183, 6.796], [2.391, 2.881, 0.035], [1.267, 0.852, 10.307], [8.92, 6.262, 5.495], [7.563, 7.843, 3.411]], "Ti": [[1.982, 8.275, 3.776], [9.203, 9.177, 9.961], [0.587, 2.002, 1.177], [10.892, 9.933, 1.882], [4.194, 2.275, 0.357], [3.342, 9.034, 7.637], [9.705, 0.937, 8.198]]}}, "structure_relaxed_by_dft": {"cubic_cell_side_angstrom": 11.098, "positions_angstrom": {"Ge": [[5.772, 4.836, 5.0], [7.372, 5.53, 10.96], [10.47, 2.361, 4.25], [2.314, 0.004, 3.263], [4.938, 0.308, 8.782], [8.341, 8.167, 1.739], [5.505, 7.189, 6.93]], "Nb": [[1.474, 0.644, 6.309], [9.823, 3.666, 9.468], [6.105, 8.164, 10.195], [10.211, 5.09, 6.039], [5.913, 10.643, 0.828], [1.784, 2.569, 9.278], [1.255, 6.282, 8.875], [7.971, 7.967, 5.2], [6.478, 2.999, 2.074], [0.184, 8.7, 6.954], [0.004, 6.627, 1.303], [2.548, 5.912, 5.573], [4.256, 5.051, 9.068], [6.917, 1.949, 6.471], [7.952, 11.09, 3.709], [2.48, 10.668, 10.937]], "O": [[7.836, 9.919, 5.118], [9.882, 8.659, 0.571], [2.997, 6.074, 9.93], [9.525, 0.902, 4.181], [1.917, 9.8, 6.51], [11.068, 6.485, 7.383], [4.923, 3.817, 10.471], [0.375, 2.023, 5.652], [7.846, 8.168, 9.351], [2.627, 0.821, 4.785], [0.687, 7.953, 2.527], [5.379, 5.543, 7.605], [4.034, 4.74, 5.234], [6.027, 1.467, 0.546], [10.7, 3.053, 11.052], [4.938, 8.013, 8.578], [9.352, 6.614, 1.99], [0.981, 4.923, 5.371], [8.827, 5.224, 10.049], [2.3, 1.372, 7.73], [3.814, 1.183, 9.867], [10.913, 10.834, 7.126], [5.957, 10.378, 9.797], [4.566, 2.853, 2.006], [9.136, 10.864, 9.436], [6.193, 6.511, 5.285], [3.187, 9.583, 3.352], [0.262, 2.612, 2.788], [0.723, 5.146, 1.783], [6.661, 3.756, 6.084], [7.675, 1.805, 2.719], [8.654, 1.409, 6.769], [6.415, 10.609, 2.614], [0.818, 4.321, 9.068], [9.849, 8.564, 5.812], [8.638, 2.352, 9.228], [3.291, 3.497, 8.569], [2.688, 5.674, 7.473], [10.618, 0.523, 1.261], [1.333, 7.634, 5.46], [1.25, 9.617, 0.689], [5.1, 8.695, 0.504], [5.898, 1.556, 7.993], [6.328, 4.274, 3.456], [7.245, 7.083, 0.676], [2.167, 0.956, 1.792], [0.686, 10.364, 3.498], [11.05, 2.121, 8.513], [3.067, 9.734, 9.484], [6.539, 1.048, 4.972], [2.961, 6.726, 3.8], [10.445, 8.714, 8.65], [7.34, 4.103, 0.841], [7.5, 9.444, 0.49], [1.784, 8.028, 8.226], [4.355, 10.522, 7.393], [5.937, 6.087, 10.046], [9.623, 3.796, 4.727], [3.91, 7.731, 6.312], [0.349, 6.673, 10.453], [4.05, 10.864, 0.932], [9.06, 9.758, 2.64], [9.641, 4.231, 7.529], [6.931, 8.218, 6.781], [2.337, 2.945, 0.034], [1.241, 0.889, 10.331], [8.936, 6.285, 5.482], [7.527, 7.872, 3.38]], "Ti": [[2.018, 8.208, 3.787], [9.234, 9.132, 9.934], [0.616, 2.021, 1.126], [10.863, 9.981, 1.885], [4.194, 2.469, 0.264], [3.346, 9.014, 7.668], [9.72, 0.897, 8.183]]}}, "run_times": ["melt and quench on the learned potential PET-MAD-S 1.6 (with VASP's single points, to correct its pressure), 6 runs (98 to 104 atoms): 6,777 to 8,440 s each on 4 vCPUs (AMD EPYC).", "r²SCAN+rVV10 relaxation in VASP, 6 runs (98 to 104 atoms): 574 to 2,144 s each on 16 vCPUs (AMD EPYC, Intel Xeon).", "r²SCAN response to a field in VASP, 4 runs (98 to 101 atoms): 3,255 to 4,077 s each on 16 vCPUs (AMD EPYC, Intel Xeon).", "r²SCAN+rVV10 force constants in VASP, 4 runs (98 to 101 atoms): 1,203 to 2,041 s each on 16 vCPUs (AMD EPYC).", "r²SCAN+rVV10 elastic constants in VASP, 6 runs (98 to 104 atoms): 1,847 to 3,117 s each on 16 vCPUs (AMD EPYC, Intel Xeon).", "HSE06 levels in VASP, 4 runs (98 to 101 atoms): 279 to 486 s each on 16 vCPUs (AMD EPYC, Intel Xeon).", "r²SCAN optical spectrum in VASP, 4 runs (98 to 101 atoms): 1,080 to 1,907 s each on 16 vCPUs (AMD EPYC)."]}